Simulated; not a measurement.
{"formula": "BiHgTeI", "space_group": "P3m1", "property": "refractive index and optical absorption", "method": {"name": "r²SCAN+rVV10 by independent particles, moved to HSE06's gap, without excitons, local fields, phonons or spin–orbit coupling", "program": "dft", "known_error": "In our test on PbTe, whose gap spin–orbit coupling nearly closes, this method falsely made it a solar cell of 28% efficiency."}, "notes": ["The onsets share the error of HSE06's gap. In our tests on 56 compounds of Tl, Pb or Bi, HSE06 without spin–orbit coupling missed the measured gap by 0.5 eV on average, and was usually too wide.", "The remaining notes are on the crystal's structure and ground state.", "The ground state's two gaps alone don't show whether spin–orbit coupling has inverted the bands.", "Without spin–orbit coupling, the gap in r²SCAN+rVV10 of a compound of Pb, Bi or Po can be far wider than the real one, as it is in PbTe and Bi₂Te₃.", "With spin–orbit coupling a gap in r²SCAN+rVV10 is usually too narrow, unless the bands are inverted, so it needn't be nearer the real one than the gap without."], "caution": "Some of these results are doubtful; see the notes after them.", "structure": {"cell": {"a": 4.305, "c": 10.152}, "sites": [["Bi", "1a", 0, 0, 0], ["Hg", "1b", "1/3", "2/3", 0.437], ["Te", "1c", "2/3", "1/3", 0.1714], ["I", "1b", "1/3", "2/3", 0.7913]], "relaxed_in": "r²SCAN+rVV10", "starting_structure": "a calculated one from the Alexandria database"}, "values": {"refractive_index_at_long_wavelengths": 3.16, "electronic_permittivity": 9.98, "refractive_index_at_589_nm": 4.18, "refractive_index_at_589_nm_by_polarisation": {"across c": 4.14, "along c": 4.25}, "birefringence_at_long_wavelengths": 0.1, "birefringence_at_589_nm": 0.11, "abbe_number": null, "onset_of_direct_absorption_at_1_per_μm_eV": 1.78, "onset_above_band_gap_eV": 0.2, "onset_of_direct_absorption_at_10_per_μm_eV": 2.21, "direct_absorption_at_589_nm_per_μm": 5.5, "efficiency_of_an_ideal_solar_cell_0.5_μm_thick_by_direct_absorption_percent": 25.2}, "ground_state": {"method": "r²SCAN+rVV10", "program": "dft", "energy_above_hull_meV_per_atom": 107, "magnetic_order": "none"}, "notes_on_the_results": {"notes": ["Spin–orbit coupling takes much of HSE06's gap, so this spectrum, which lacks it, may be far from the real one.", "Every transition is moved up by 0.18 eV, which makes the least direct gap 1.58 eV, as in HSE06. That is also its band gap.", "The transition across r²SCAN+rVV10's least direct gap, at Γ, is weak: its Kane energy 2|p|²/m is 0.90 eV, as a mean over polarisations (0.00 across c and 2.7 along c). The first transition at that point whose mean Kane energy is 1 eV or more lies 0.56 eV higher.", "Some polarisation reaches 1 per μm at 1.65 eV, and at 1.84 eV all of them do, a spread of 0.20 eV. By axis, it is first reached at 1.84 eV across c and 1.65 eV along c.", "Up to 9 eV, the mean ε₂, smoothed by 0.1 eV, has peaks of 23 at 3.4 eV, 3.8 at 7.8 eV and 3.9 at 8.4 eV.", "Light of 589 nm lies above the direct gap, so the index there is the real part of a complex one, which we haven't tested and which can change fast with the wavelength. The mean index rises by 0.5396 from 656 to 486 nm, for an Abbe number of 5.9, which doesn't count, since the crystal absorbs at or near those wavelengths.", "Sunlight (AM1.5G) offers 26.2 mA/cm² above the band gap of 1.58 eV, of which a film 500 nm thick on a mirror, with no reflection at its front, absorbs 21.5. With only the radiative loss of a perfect absorber with that gap, a film's efficiency would be 25.2%.", "Local fields would lower the index and the absorption most for light polarised perpendicular to its layers. In our tests on four layered semiconductors, that index less the one within the layers was 0.2 to 0.6 too high, so a large birefringence may be half the real one, and a small one many times too small or of the wrong sign. If p, d or f levels of Bi, Hg, Te and I form a band edge, spin–orbit coupling mixes them, which can brighten a weak or forbidden transition, though not one that parity forbids, and can shrink the spread between polarisations.", "Spin–orbit coupling, which is left out, narrows the least direct gap by 1.16 eV, and may move the onsets by as much. The absorption at 589 nm could then be much stronger. A solar cell's efficiency could be far from this one.", "Spin–orbit coupling may invert these bands, which would make this spectrum's edge false."]}, "run_times": {"this_property": ["HSE06 single point with band energies (4 atoms, 144 k-points, bands at 7 k-points): 52 s on 16 vCPUs (Intel Xeon).", "r²SCAN+rVV10 single point with independent-particle optics (4 atoms, 144 k-points, 62 bands, k·p interpolation between the k-points): 33 s on 4 vCPUs (Intel Xeon).", "r²SCAN+rVV10 single point with independent-particle optics (4 atoms, 144 k-points, 1 k-point for the optics, 8 empty bands): 25 s on 4 vCPUs (Intel Xeon).", "Together these used 18 vCPU-minutes."]}}